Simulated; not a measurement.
{"formula": "LaSc2Al3", "space_group": "P4/mmm", "property": "Bader charges", "method": {"name": "r²SCAN, with Bader's analysis of the density", "program": "our DFT code", "known_error": "In our tests on over 100 crystals, our DFT code's and VASP's mean charges of an element differed by 0.01 e in the median, and by about 0.3 e at most, in perchlorates, where our DFT code's match a calculation with all the electrons."}, "notes": ["A Bader charge is not an oxidation state: in a salt it's usually smaller, and in an alloy it also counts how the atoms share the space.", "Our own script averages the atoms' charges, and gives any maximum of the density on a bond between two like atoms of a non-metal or metalloid to those atoms.", "Electrons between the atoms, as in an electride, count as an atom's unless the density has a maximum there."], "structure": {"cell": {"a": 3.505, "c": 10.663}, "sites": [["La", "1a", 0, 0, 0], ["Sc", "2g", 0, 0, 0.3489], ["Al", "1d", 0.5, 0.5, 0.5], ["Al", "2h", 0.5, 0.5, 0.2039]], "relaxed_in": "r²SCAN", "starting_structure": "a calculated one from the Alexandria database"}, "values": {"mean_charges_e": {"La": 1.0, "Sc": 1.31, "Al": -1.2}, "mean_basin_volumes_Å3": {"La": 24.6, "Sc": 12.9, "Al": 26.9}}, "ground_state": {"method": "r²SCAN", "program": "our DFT code", "energy_above_hull_meV_per_atom": 46, "magnetic_order": "none"}, "run_times": {"this_property": ["Our DFT code, r²SCAN single point with Bader charges (6 atoms, 726 k-points): 12 s on 4 vCPUs (AMD EPYC)."]}}